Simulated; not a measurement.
{"material": "amorphous SiO₂/largely crystalline HfO₂ with an oxide layer of 75% Ta and 25% Dy", "family": "dipole layers between amorphous silica and largely crystalline hafnia", "design": {"dopant": "Dy", "codopant": "Ta", "share": 75}, "added_cations_1e14_per_cm2": {"Dy": 1.81, "Ta": 5.44}, "method": "Learned potentials made this structure. NEP89 quenched the two films, and PET-MAD relaxed them, and then, with every mass set to 25 u, melted the middle of the stack at 5000 K, held it at 3200 K for 4.5 ps, cooled it to 1400 K in 9 ps and then to 100 K, and relaxed it. r²SCAN in our DFT code at 500 eV (PAW, Γ point, dipole correction) then relaxed it for up to 12 steps, towards 0.12 eV/Å. Atoms tagged 0 stayed where the potentials put them, and those tagged 2 moved as one body. The undoped stacks' and crystalline oxides' values were calculated beforehand in our DFT code, with the same PAW files. A threshold shift is the vacuum step of a blank, which is the same stack with a layer of HfO₂, less this stack's. The learned potential is poor for open 4f shells, so it melted Y in place of Dy, and only the DFT relaxation tells the two apart. There Dy is trivalent, with its 4f electrons held in the core, so their levels are left out of the gap.", "check_against_measurements": "This method missed its check: for six elements, differences between mean shifts were 0.32 V off, where 0.25 was allowed and predicting no change gives 0.44. That supports a large change's direction, and not its size. The other quantities are unchecked. Measured with Dy alone, in other stacks: about −0.25 V from a 1 nm cap, of which an unknown share reached the interface (Van Elshocht et al., Journal of Vacuum Science and Technology B 27, 209, 2009).", "limits": "There is no silicon channel, gate metal or fixed charge, and the layer was put at the interface by hand. The potentials have no explicit long-range electrostatics. PET-MAD's energies favour large dipoles more than r²SCAN's do, so it probably exaggerates differences between layers. The slab's free faces can set its gap. The melt's height is fixed by an assumed volume for each oxide, which the added thickness mostly repeats.", "note": "This is one small glass. Its step scatters from glass to glass by 0.6 to 1.2 V, depending on the layer, so only the mean of many is a prediction. A state's shares are as our DFT code divides it among the atoms, and another division would give other shares.", "caution": "Some of these results are doubtful; see the notes after them.", "zero_of_the_shifts": "The blank only adds HfO₂ to HfO₂, which should shift nothing, yet its vacuum step lies 0.26 ± 0.05 V from that of the stack with no layer, for an unknown cause. So the zero of these shifts is unsure by about that much, and those from the blank were mostly more negative than the measured ones. This layer's mean shift is negative from the blank and positive from the stack with no layer, so the calculation doesn't show which way it moves a threshold.", "threshold_shift_of_all_cells_V": {"mean": -0.129, "standard_error": 0.079, "cells": 127, "mean_from_the_stack_with_no_layer": 0.136}, "r2SCAN": {"vacuum_step_hafnia_less_silica_eV": -0.668, "slab_gap_eV": 3.646, "highest_filled_state_shares": {"O": 0.94, "Si": 0.06, "Hf": 0.0, "Ta": 0.0, "Dy": 0.0}, "lowest_empty_state_shares": {"O": 0.4, "Si": 0.0, "Hf": 0.1, "Ta": 0.5, "Dy": 0.0}, "threshold_shift_V": -1.027, "largest_force_left_eV_per_angstrom": 0.12, "dopants": {"Dy": {"effective_coordination_number": 4.98, "oxygen_bond_angstrom": 2.287, "share_of_its_oxygens_on_Si": 0.78, "share_of_its_oxygens_on_Hf": 0.11}, "Ta": {"effective_coordination_number": 4.65, "oxygen_bond_angstrom": 1.908, "share_of_its_oxygens_on_Si": 0.3, "share_of_its_oxygens_on_Hf": 0.63}}, "Si_O_Si_bridges": 41, "oxygens_on_one_Si": 14, "O_O_bonds": 0}, "structure_from_the_learned_potentials": {"cell_angstrom": [10.5, 10.5, 30.0], "elements": "O O O O O Si Si O O O O O O O Si O O Si O O O Si Si Si Si O O Si O O O Si O Si O O O O O O O Si O O O Si O Si O O Si Si O O Si O Si O O Si Si O O O Si O Si O O Si O Si O O O O Hf Hf O Hf Hf O O O O O O O O Hf O O Hf Hf O Hf O Hf Hf O O O Hf O Hf Hf O Hf O Hf O O O O Hf O Hf Hf O Hf O Hf O Hf O O O O O O O O O O O O O O O Hf Hf Hf O O O O Ta O Ta Ta O Ta Ta Dy Ta O Dy O O O O O O O O O O O O O", "tags": "00010000110000011110000101110100111110010010011010111110110100111001111021121221221111122221212221111121122211212212122211121112221211222121211211111111111111111111111111", "positions_angstrom": [[8.595, 2.858, 5.395], [7.49, 2.323, 7.705], [4.572, 2.184, 7.99], [1.483, 6.426, 12.465], [8.938, 7.068, 8.646], [7.246, 3.088, 6.296], [4.482, 1.883, 6.4], [7.182, 4.684, 6.579], [1.289, 5.471, 10.122], [2.871, 2.386, 10.055], [0.291, 10.341, 8.06], [3.583, 8.041, 5.943], [9.866, 8.601, 6.353], [5.073, 6.066, 6.507], [10.054, 2.414, 5.997], [10.102, 4.619, 11.813], [7.575, 3.539, 11.894], [4.186, 3.002, 9.372], [3.308, 0.043, 10.546], [5.875, 2.416, 5.716], [7.478, 7.368, 6.545], [3.532, 6.531, 6.547], [8.811, 2.454, 8.627], [5.848, 8.663, 11.023], [6.568, 6.095, 7.082], [8.86, 3.748, 9.585], [4.587, 8.32, 10.056], [1.577, 9.386, 14.867], [2.935, 6.519, 8.068], [2.243, 3.927, 12.255], [10.207, 0.818, 5.659], [3.209, 9.513, 6.531], [0.22, 2.679, 13.89], [9.432, 9.521, 12.027], [5.69, 9.373, 14.592], [1.398, 1.17, 11.955], [8.963, 1.147, 9.547], [2.65, 5.409, 5.734], [6.499, 6.269, 8.703], [3.863, 4.666, 9.525], [4.184, 0.282, 6.155], [2.167, 3.931, 6.274], [2.083, 8.348, 10.738], [8.343, 9.506, 8.172], [10.048, 2.59, 7.607], [7.7, 6.856, 9.635], [4.016, 1.681, 12.47], [9.527, 10.202, 9.069], [7.882, 5.791, 10.845], [0.786, 3.398, 5.571], [1.221, 4.989, 11.749], [0.365, 1.222, 13.2], [9.735, 9.419, 10.435], [9.481, 0.569, 12.572], [1.56, 8.005, 12.274], [2.064, 4.099, 7.909], [3.207, 9.139, 9.799], [8.011, 9.748, 17.46], [1.741, 9.798, 5.935], [8.709, 4.327, 11.097], [8.673, 8.107, 7.377], [3.147, 9.31, 8.133], [3.586, 6.917, 16.499], [6.007, 10.182, 11.445], [7.384, 5.838, 16.116], [3.262, 2.797, 5.87], [2.335, 5.307, 8.98], [7.163, 8.237, 10.175], [2.781, 2.155, 14.995], [2.871, 1.399, 11.346], [8.07, 8.853, 12.537], [0.245, 10.005, 6.469], [3.885, 2.727, 24.538], [4.909, 2.809, 20.919], [0.397, 8.679, 15.783], [1.443, 2.726, 24.599], [3.42, 1.156, 20.558], [2.593, 4.475, 24.173], [9.093, 7.975, 22.584], [8.478, 2.625, 16.814], [0.004, 6.225, 23.074], [9.134, 9.73, 24.535], [7.815, 2.646, 20.776], [5.039, 6.064, 20.951], [2.384, 2.854, 20.033], [2.424, 8.635, 18.522], [6.255, 6.2, 17.201], [9.133, 2.73, 24.537], [6.692, 2.727, 24.592], [2.592, 0.975, 24.172], [6.372, 0.978, 22.774], [7.221, 8.212, 19.507], [7.839, 4.477, 24.166], [3.476, 4.695, 20.526], [1.443, 9.724, 24.597], [0.006, 2.727, 23.068], [9.095, 0.984, 22.581], [8.813, 4.463, 20.468], [9.135, 1.045, 20.456], [7.234, 0.452, 19.865], [2.077, 4.954, 15.265], [5.043, 9.559, 20.87], [2.592, 7.974, 24.174], [10.366, 2.696, 20.868], [9.161, 7.78, 20.418], [5.254, 6.228, 23.064], [6.368, 4.478, 22.775], [7.839, 7.976, 24.166], [7.777, 6.172, 20.532], [3.597, 4.94, 16.846], [3.845, 0.978, 22.587], [0.888, 0.256, 14.381], [6.692, 6.228, 24.59], [3.885, 9.73, 24.544], [6.311, 2.39, 19.441], [3.844, 7.981, 22.587], [3.271, 8.179, 20.438], [7.842, 0.978, 24.164], [1.121, 0.976, 22.783], [0.008, 9.725, 23.068], [8.098, 8.974, 15.15], [6.183, 6.174, 19.25], [7.063, 4.262, 19.064], [5.255, 2.727, 23.065], [4.745, 0.924, 19.119], [10.215, 6.201, 20.996], [4.782, 3.853, 15.768], [1.119, 4.478, 22.787], [1.445, 6.225, 24.605], [3.888, 6.228, 24.541], [2.452, 6.339, 20.444], [6.693, 9.728, 24.592], [2.802, 9.658, 15.901], [6.912, 6.465, 14.653], [9.09, 4.483, 22.582], [3.841, 4.481, 22.584], [9.134, 6.226, 24.546], [6.769, 1.762, 17.497], [1.12, 7.972, 22.786], [0.674, 3.03, 18.736], [5.254, 9.728, 23.069], [6.864, 0.087, 15.934], [5.369, 9.675, 17.297], [6.37, 7.978, 22.775], [9.88, 9.7, 20.9], [4.387, 4.874, 18.733], [1.346, 3.295, 15.346], [2.417, 9.983, 20.709], [9.299, 8.466, 16.826], [6.858, 8.184, 13.864], [9.979, 4.504, 18.854], [6.036, 9.632, 19.188], [3.667, 8.596, 17.21], [5.601, 4.986, 11.315], [4.477, 2.753, 14.261], [8.718, 6.724, 16.5], [6.288, 1.678, 12.024], [5.867, 1.551, 14.412], [2.308, 8.628, 13.597], [0.006, 2.939, 16.643], [5.504, 2.963, 10.321], [7.834, 4.307, 16.013], [2.219, 3.575, 17.409], [9.64, 1.654, 18.573], [5.168, 3.99, 13.052], [9.882, 8.081, 18.546], [4.756, 7.906, 18.958], [0.089, 8.593, 12.599], [5.776, 7.525, 12.245], [8.365, 1.297, 15.45]]}, "structure_after_r2SCAN": {"cell_angstrom": [10.5, 10.5, 30.0], "elements": "O O O O O Si Si O O O O O O O Si O O Si O O O Si Si Si Si O O Si O O O Si O Si O O O O O O O Si O O O Si O Si O O Si Si O O Si O Si O O Si Si O O O Si O Si O O Si O Si O O O O Hf Hf O Hf Hf O O O O O O O O Hf O O Hf Hf O Hf O Hf Hf O O O Hf O Hf Hf O Hf O Hf O O O O Hf O Hf Hf O Hf O Hf O Hf O O O O O O O O O O O O O O O Hf Hf Hf O O O O Ta O Ta Ta O Ta Ta Dy Ta O Dy O O O O O O O O O O O O O", "tags": "00010000110000011110000101110100111110010010011010111110110100111001111021121221221111122221212221111121122211212212122211121112221211222121211211111111111111111111111111", "positions_angstrom": [[8.595, 2.858, 5.395], [7.49, 2.323, 7.705], [4.572, 2.184, 7.99], [1.567, 6.382, 12.448], [8.938, 7.068, 8.646], [7.246, 3.088, 6.296], [4.482, 1.883, 6.4], [7.182, 4.684, 6.579], [1.287, 5.423, 10.126], [2.835, 2.375, 10.032], [0.291, 10.341, 8.06], [3.583, 8.041, 5.943], [9.866, 8.601, 6.353], [5.073, 6.066, 6.507], [10.054, 2.414, 5.997], [10.083, 4.66, 11.824], [7.558, 3.548, 11.855], [4.171, 2.986, 9.379], [3.25, 0.023, 10.521], [5.875, 2.416, 5.716], [7.478, 7.368, 6.545], [3.532, 6.531, 6.547], [8.811, 2.454, 8.627], [5.832, 8.626, 10.998], [6.568, 6.095, 7.082], [8.869, 3.753, 9.579], [4.583, 8.338, 10.013], [1.612, 9.363, 14.766], [2.935, 6.519, 8.068], [2.161, 3.843, 12.295], [10.207, 0.818, 5.659], [3.209, 9.513, 6.531], [0.062, 2.598, 13.776], [9.416, 9.389, 11.981], [5.683, 9.192, 14.529], [1.297, 1.128, 11.867], [8.963, 1.145, 9.546], [2.65, 5.409, 5.734], [6.499, 6.269, 8.703], [3.856, 4.65, 9.533], [4.184, 0.282, 6.155], [2.167, 3.931, 6.274], [2.079, 8.287, 10.674], [8.343, 9.506, 8.172], [10.048, 2.59, 7.607], [7.691, 6.87, 9.629], [3.932, 1.608, 12.441], [9.527, 10.202, 9.069], [7.892, 5.802, 10.832], [0.786, 3.398, 5.571], [1.214, 4.956, 11.754], [0.27, 1.139, 13.124], [9.753, 9.365, 10.394], [9.406, 0.434, 12.524], [1.589, 7.958, 12.217], [2.064, 4.099, 7.909], [3.193, 9.122, 9.777], [8.168, 9.635, 17.255], [1.741, 9.798, 5.935], [8.71, 4.342, 11.087], [8.673, 8.107, 7.377], [3.147, 9.31, 8.133], [3.609, 6.873, 16.238], [5.988, 10.108, 11.544], [7.413, 5.726, 15.974], [3.262, 2.797, 5.87], [2.335, 5.307, 8.98], [7.137, 8.263, 10.107], [2.65, 2.11, 14.906], [2.792, 1.37, 11.31], [8.081, 8.638, 12.421], [0.245, 10.005, 6.469], [3.685, 2.621, 24.374], [4.753, 2.704, 20.744], [0.49, 8.546, 15.652], [1.243, 2.62, 24.434], [3.259, 1.052, 20.386], [2.392, 4.37, 24.008], [8.893, 7.869, 22.42], [8.388, 2.465, 16.65], [-0.196, 6.119, 22.91], [8.933, 9.624, 24.37], [7.671, 2.537, 20.602], [4.864, 5.976, 20.79], [2.248, 2.76, 19.862], [2.336, 8.451, 18.302], [6.354, 6.21, 17.085], [8.933, 2.624, 24.372], [6.491, 2.622, 24.427], [2.392, 0.869, 24.008], [6.172, 0.872, 22.609], [7.123, 8.166, 19.357], [7.638, 4.371, 24.001], [3.336, 4.602, 20.346], [1.243, 9.618, 24.433], [-0.194, 2.621, 22.904], [8.895, 0.878, 22.416], [8.649, 4.373, 20.306], [9.0, 0.941, 20.291], [7.106, 0.343, 19.726], [1.89, 4.946, 15.152], [4.852, 9.461, 20.753], [2.392, 7.868, 24.01], [10.213, 2.596, 20.704], [9.022, 7.679, 20.243], [5.054, 6.122, 22.9], [6.168, 4.372, 22.61], [7.639, 7.87, 24.002], [7.616, 6.087, 20.36], [3.412, 4.906, 16.676], [3.645, 0.872, 22.422], [0.843, 0.195, 14.299], [6.492, 6.122, 24.425], [3.685, 9.624, 24.379], [6.175, 2.289, 19.279], [3.644, 7.876, 22.423], [3.097, 8.048, 20.257], [7.642, 0.872, 23.999], [0.92, 0.87, 22.618], [-0.192, 9.619, 22.903], [8.118, 8.776, 15.001], [6.048, 6.092, 19.083], [6.875, 4.162, 18.93], [5.054, 2.621, 22.901], [4.606, 0.801, 18.961], [10.035, 6.077, 20.834], [4.649, 3.806, 15.692], [0.918, 4.372, 22.622], [1.245, 6.119, 24.44], [3.688, 6.122, 24.376], [2.273, 6.22, 20.264], [6.493, 9.622, 24.428], [2.826, 9.683, 15.795], [6.889, 6.28, 14.499], [8.89, 4.377, 22.417], [3.641, 4.375, 22.42], [8.933, 6.121, 24.381], [6.711, 1.595, 17.369], [0.92, 7.866, 22.621], [0.523, 2.935, 18.581], [5.054, 9.622, 22.904], [6.876, -0.109, 15.841], [5.383, 9.531, 17.202], [6.17, 7.872, 22.611], [9.735, 9.595, 20.733], [4.232, 4.864, 18.541], [1.214, 3.256, 15.207], [2.261, 9.875, 20.473], [9.37, 8.289, 16.653], [6.848, 8.018, 13.767], [9.806, 4.386, 18.681], [5.871, 9.541, 19.126], [3.643, 8.504, 17.044], [5.659, 4.939, 11.349], [4.384, 2.641, 14.218], [8.813, 6.538, 16.24], [6.242, 1.652, 12.048], [5.739, 1.417, 14.39], [2.361, 8.65, 13.483], [-0.104, 2.808, 16.495], [5.48, 2.917, 10.332], [7.739, 4.164, 15.903], [2.065, 3.529, 17.254], [9.508, 1.544, 18.412], [5.176, 3.818, 13.002], [9.827, 7.845, 18.398], [4.636, 7.807, 18.824], [0.102, 8.492, 12.545], [5.754, 7.392, 12.124], [8.27, 1.175, 15.253]]}, "notes_on_the_results": {"known_limit": "Where our DFT code holds a lanthanide's 4f shell in the core, it uses pslibrary's PAW files with an added f projector. That projector was set by agreement with VASP, so a repeat in VASP isn't wholly independent. "}, "run_times": ["melt and quench of 2 cells with the learned potential PET-MAD, 64 runs (170 atoms): 2,599 to 6,915 s each on 4 vCPUs (AMD EPYC, Intel Xeon).", "r²SCAN relaxation in our DFT code, 128 runs (170 atoms): 125 to 1,267 s each on 16 vCPUs (AMD EPYC, Intel Xeon).", "HSE06 single point in our DFT code, 4 runs (170 atoms): 543 to 1,200 s each on 16 vCPUs (AMD EPYC, Intel Xeon)."]}